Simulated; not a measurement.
{"material": "Mg₂Cu on SiGe(001)", "family": "metallic compounds on silicon and germanium", "design": {"semiconductor": "SiGe", "face": "(001)", "contact": "Mg2Cu"}, "name": "Mg₂Cu on SiGe(001)", "semiconductor": "SiGe", "semiconductor_face": "(001)", "contact": "Mg2Cu", "contact_structure": "relaxed from COD 1525235", "contact_space_group": "Fddd", "spin": "none, so any magnetic order is left out", "terminating_element": null, "segregated_element": null, "method": "Periodic cells of alternating semiconductor and contact, each with two interfaces and its own orientation of the contact, which takes the strain. The learned potential PET-MAD chose each cell's endings and arrangement. Our DFT code then relaxed all but the semiconductor's middle in r²SCAN (PAW, 480 eV). A barrier joins r²SCAN's Fermi level to the bulk's HSE06 band edges through the electrostatic potential in that middle, with spin–orbit coupling in the valence edge. It and the interface energy are means of the cell's two interfaces. The interface energy is against the bulk semiconductor and the strained contact, whose strain energy is the learned potential's, at the chemical potentials given, which are in the middle of any range that is left free, and against the pure element for any added atoms. That with no reservoir has each cell at the potentials that favour it least, of those that the two crystals allow. A relaxation has settled once its forces are under 0.12 eV/Å and the next step promises under 0.03 eV, or once they are under 0.35 eV/Å and two steps have gained under 0.03 eV.", "check_against_measurements": {"summary": "This method failed its comparison with measurements on such contacts. Against published barriers of 12 compound contacts on Si and Ge, half of them sputtered nitrides and most with one reading, it was 0.30 eV off (root mean square). The difference between two contacts was 0.36 eV off, which is worse than the 0.26 eV of predicting none, and had the right sign in only 7 of 18 pairs that differ by 0.2 eV or more. Three of the nitrides, including the worst miss, had an amorphous layer at the interface, which the calculation lacks, but it fails without them too. SiGe and interface energies are unchecked. So these values are this method's, and aren't known to be a real contact's.", "properties": {}}, "notes": ["with one cell, the barrier is that of the arrangement found, and another search could give a different one", "every interface is clean and at 0 K; the search lets the outer 3 to 4 Å of each crystal mix, which for a reactive metal can take up most or all of the contact, as that may be only 11 Å thick", "the search is short and can miss the lowest arrangement, and the barriers have no image lowering or band bending", "the k-mesh is shifted to leave out the zone's centre, so states at a band's very edge aren't sampled; a negative barrier means that the Fermi level lies in the band, and its size is rough", "VASP supplied the band edges' small steps from the k-mesh to the true extrema, and the spin–orbit shift", "SiGe is an ordered crystal, which stands for the alloy with equal parts"], "electron_barrier_eV": 0.61, "hole_barrier_eV": 0.42, "hse06_band_gap_eV": 1.03, "interface_energy_J_per_m2": 0.51, "interface_energy_with_no_reservoir_J_per_m2": 0.59, "values_are": "means over the cells", "cells_without_a_result": 0, "barrier_standard_error_eV": 0.18, "barrier_standard_error_is": "from the difference between a cell's two interfaces", "chemical_potentials_against_the_elements_eV": {"Si": 0.01, "Ge": 0.01, "Mg": -0.07, "Cu": -0.15}, "cells": [{"contact_face": "(001)", "contact_strains_percent": [6.1, 3.3], "area_angstrom2": 76.9, "formula": "Cu18Ge46Mg45Si40", "electron_barrier_eV": 0.61, "hole_barrier_eV": 0.42, "interface_energy_J_per_m2": 0.51, "rough_electron_barriers_at_the_semiconductors_upper_and_lower_faces_from_the_field_in_its_middle_eV": [0.79, 0.43], "k_mesh": [6, 2, 1], "largest_force_eV_per_angstrom": 0.04, "relaxation_settled": true, "thickest_mixed_layer_angstrom": 0.9, "contact_atoms": 63, "contact_atoms_over_3.6_angstrom_from_the_semiconductors": 44, "structure_from_the_learned_potential": {"lattice_angstrom": [[3.921, 3.921, 0.0], [-11.762, 7.841, 0.0], [-1.38, 3.884, 39.653]], "species": ["Mg", "Mg", "Mg", "Mg", "Mg", "Mg", "Mg", "Mg", "Mg", "Ge", "Mg", "Mg", "Mg", "Ge", "Ge", "Ge", "Ge", "Ge", "Si", "Si", "Si", "Si", "Si", "Ge", "Ge", "Ge", "Ge", "Ge", "Si", "Si", "Si", "Si", "Si", "Ge", "Ge", "Ge", "Ge", "Ge", "Si", "Si", "Si", "Si", "Si", "Ge", "Ge", "Ge", "Ge", "Ge", "Si", "Si", "Si", "Si", "Si", "Ge", "Ge", "Ge", "Ge", "Ge", "Si", "Si", "Si", "Si", "Si", "Ge", "Ge", "Ge", "Ge", "Ge", "Si", "Si", "Si", "Si", "Si", "Ge", "Ge", "Ge", "Ge", "Ge", "Si", "Si", "Si", "Si", "Si", "Ge", "Ge", "Ge", "Ge", "Ge", "Si", "Si", "Si", "Si", "Si", "Ge", "Ge", "Ge", "Ge", "Ge", "Mg", "Mg", "Mg", "Mg", "Mg", "Mg", "Mg", "Mg", "Mg", "Cu", "Cu", "Cu", "Cu", "Cu", "Cu", "Mg", "Mg", "Mg", "Mg", "Mg", "Mg", "Mg", "Mg", "Mg", "Mg", "Mg", "Mg", "Cu", "Cu", "Cu", "Cu", "Cu", "Cu", "Mg", "Mg", "Mg", "Mg", "Mg", "Mg", "Mg", "Mg", "Mg", "Mg", "Mg", "Mg", "Cu", "Cu", "Cu", "Cu", "Cu", "Cu"], "cartesian_positions_angstrom": [[-7.002, 6.643, -14.471], [3.237, 3.934, -14.441], [-1.894, 5.196, -14.444], [0.033, 2.85, -13.243], [-3.006, 2.078, -13.198], [-3.858, 7.502, -13.01], [-9.081, 8.898, -13.014], [-5.786, 9.819, -12.883], [-4.702, 4.56, -12.788], [-11.477, 7.782, -11.904], [-6.756, 7.229, -11.489], [-1.802, 4.339, -11.318], [1.7, 4.068, -10.996], [0.066, 6.331, -10.583], [-4.046, 9.0, -10.493], [-3.97, 6.314, -10.48], [-7.839, 9.59, -10.483], [0.022, 2.032, -10.481], [-5.949, 5.855, -9.091], [-1.921, 6.01, -9.104], [-5.899, 9.67, -9.053], [-9.787, 9.77, -9.028], [-1.967, 2.069, -9.031], [-9.79, 7.77, -7.671], [1.974, 3.943, -7.648], [-1.924, 4.031, -7.644], [-5.953, 7.779, -7.601], [-5.853, 3.96, -7.612], [0.016, -0.002, -6.26], [-3.938, 7.832, -6.259], [-7.878, 7.832, -6.221], [0.021, 3.933, -6.245], [-3.892, 3.936, -6.244], [0.0, 1.96, -4.852], [-7.841, 5.881, -4.852], [-7.841, 9.802, -4.852], [0.0, 5.881, -4.852], [-3.921, 5.881, -4.852], [-5.881, 9.802, -3.465], [-1.96, 5.881, -3.465], [-5.881, 5.881, -3.465], [1.96, 1.96, -3.465], [-1.96, 1.96, -3.465], [-9.802, 7.841, -2.079], [-5.881, 3.921, -2.079], [-5.881, 7.841, -2.079], [1.96, 3.921, -2.079], [-1.96, 3.921, -2.079], [-3.921, 7.841, -0.693], [0.0, 3.921, -0.693], [-3.921, 3.921, -0.693], [-7.841, 7.841, -0.693], [0.0, 0.0, -0.693], [-7.841, 5.881, 0.693], [0.0, 5.881, 0.693], [-3.921, 5.881, 0.693], [-7.841, 9.802, 0.693], [0.0, 1.96, 0.693], [-1.96, 5.881, 2.079], [1.96, 1.96, 2.079], [-1.96, 1.96, 2.079], [-5.881, 5.881, 2.079], [-5.881, 9.802, 2.079], [-5.881, 3.921, 3.465], [1.96, 3.921, 3.465], [-1.96, 3.921, 3.465], [-5.881, 7.841, 3.465], [-9.802, 7.841, 3.465], [0.0, 3.921, 4.852], [-7.841, 7.841, 4.852], [0.0, 0.0, 4.852], [-3.921, 3.921, 4.852], [-3.921, 7.841, 4.852], [-0.0, 5.88, 6.259], [-7.819, 9.807, 6.23], [-0.006, 1.972, 6.247], [-3.915, 5.867, 6.248], [-7.862, 5.873, 6.23], [1.986, 2.017, 7.597], [-5.908, 5.818, 7.599], [-5.881, 9.798, 7.654], [-1.963, 5.863, 7.667], [-1.96, 1.969, 7.666], [-9.776, 7.918, 8.965], [-5.906, 7.755, 8.967], [-2.022, 7.826, 9.058], [2.022, 3.924, 9.058], [-1.96, 3.914, 9.084], [-7.844, 7.833, 10.394], [-3.984, 3.919, 10.45], [0.063, 3.909, 10.453], [-11.652, 7.929, 10.452], [-4.032, 7.739, 10.454], [-7.174, 9.809, 11.708], [-8.518, 5.857, 11.71], [0.0, 5.875, 11.738], [0.371, 2.026, 11.941], [-4.292, 5.794, 11.947], [-6.571, 6.826, 13.391], [-9.119, 8.855, 13.401], [-2.078, 2.362, 13.45], [-1.84, 5.462, 13.455], [-3.546, 7.883, 13.447], [3.556, 3.868, 13.463], [-5.876, 9.8, 14.616], [0.619, 3.191, 14.776], [-4.533, 4.638, 14.77], [-7.838, 7.84, 15.554], [-1.956, 3.907, 15.563], [-7.104, 5.326, 15.619], [-8.575, 10.349, 15.632], [-1.34, 1.142, 15.661], [-2.58, 6.698, 15.651], [-0.001, 5.874, 16.188], [-5.202, 7.294, 16.253], [-10.478, 8.378, 16.267], [-3.011, 5.063, 17.771], [2.157, 3.64, 17.866], [-8.292, 6.343, 17.802], [-0.882, 2.773, 17.784], [-7.38, 9.333, 17.812], [-6.053, 4.204, 17.844], [-5.223, 7.205, 19.342], [0.017, 5.877, 19.303], [-10.439, 8.504, 19.36], [-4.523, 4.602, 19.99], [0.629, 3.252, 20.017], [-5.873, 9.819, 20.02], [-1.947, 3.922, 20.021], [-8.452, 10.447, 20.078], [-7.186, 5.258, 20.052], [-2.585, 6.56, 20.659], [-1.316, 1.289, 20.715], [-7.827, 7.845, 20.743], [-3.484, 3.438, 22.196], [1.788, 2.186, 22.257], [-4.775, 8.722, 22.251], [-5.661, 5.684, 22.24], [-0.45, 4.331, 22.244], [-6.939, 10.928, 22.294], [-2.699, 6.453, 23.689], [-1.201, 1.373, 23.793], [-7.824, 7.86, 23.838], [0.05, 5.828, 24.401], [-10.374, 8.563, 24.514], [-5.304, 7.261, 24.447], [-4.642, 4.445, 24.387], [0.767, 3.333, 24.473], [-5.825, 9.818, 24.526]]}, "structure_relaxed_in_r2scan": {"lattice_angstrom": [[3.921, 3.921, 0.0], [-11.762, 7.841, 0.0], [-1.378, 3.895, 39.658]], "species": ["Mg", "Mg", "Mg", "Mg", "Mg", "Mg", "Mg", "Mg", "Mg", "Ge", "Mg", "Mg", "Mg", "Ge", "Ge", "Ge", "Ge", "Ge", "Si", "Si", "Si", "Si", "Si", "Ge", "Ge", "Ge", "Ge", "Ge", "Si", "Si", "Si", "Si", "Si", "Ge", "Ge", "Ge", "Ge", "Ge", "Si", "Si", "Si", "Si", "Si", "Ge", "Ge", "Ge", "Ge", "Ge", "Si", "Si", "Si", "Si", "Si", "Ge", "Ge", "Ge", "Ge", "Ge", "Si", "Si", "Si", "Si", "Si", "Ge", "Ge", "Ge", "Ge", "Ge", "Si", "Si", "Si", "Si", "Si", "Ge", "Ge", "Ge", "Ge", "Ge", "Si", "Si", "Si", "Si", "Si", "Ge", "Ge", "Ge", "Ge", "Ge", "Si", "Si", "Si", "Si", "Si", "Ge", "Ge", "Ge", "Ge", "Ge", "Mg", "Mg", "Mg", "Mg", "Mg", "Mg", "Mg", "Mg", "Mg", "Cu", "Cu", "Cu", "Cu", "Cu", "Cu", "Mg", "Mg", "Mg", "Mg", "Mg", "Mg", "Mg", "Mg", "Mg", "Mg", "Mg", "Mg", "Cu", "Cu", "Cu", "Cu", "Cu", "Cu", "Mg", "Mg", "Mg", "Mg", "Mg", "Mg", "Mg", "Mg", "Mg", "Mg", "Mg", "Mg", "Cu", "Cu", "Cu", "Cu", "Cu", "Cu"], "cartesian_positions_angstrom": [[-7.004, 6.627, -14.477], [3.229, 3.927, -14.446], [-1.908, 5.192, -14.459], [-0.002, 2.821, -13.242], [-3.051, 2.081, -13.208], [-3.846, 7.497, -13.014], [-9.07, 8.917, -13.021], [-5.766, 9.826, -12.884], [-4.728, 4.573, -12.794], [-11.45, 7.783, -11.902], [-6.763, 7.228, -11.51], [-1.802, 4.382, -11.365], [1.693, 4.062, -11.041], [0.064, 6.344, -10.579], [-4.037, 9.0, -10.473], [-3.957, 6.325, -10.449], [-7.848, 9.6, -10.467], [0.02, 2.027, -10.466], [-5.939, 5.851, -9.065], [-1.908, 5.999, -9.069], [-5.902, 9.682, -9.037], [-9.793, 9.758, -9.009], [-1.976, 2.06, -9.016], [-9.789, 7.77, -7.655], [1.972, 3.935, -7.646], [-1.926, 4.018, -7.634], [-5.95, 7.785, -7.599], [-5.855, 3.954, -7.598], [0.013, -0.005, -6.257], [-3.94, 7.832, -6.252], [-7.873, 7.83, -6.216], [0.022, 3.933, -6.241], [-3.892, 3.934, -6.232], [0.0, 1.96, -4.852], [-7.841, 5.881, -4.852], [-7.841, 9.802, -4.852], [0.0, 5.881, -4.852], [-3.921, 5.881, -4.852], [-5.881, 9.802, -3.465], [-1.96, 5.881, -3.465], [-5.881, 5.881, -3.465], [1.96, 1.96, -3.465], [-1.96, 1.96, -3.465], [-9.802, 7.841, -2.079], [-5.881, 3.921, -2.079], [-5.881, 7.841, -2.079], [1.96, 3.921, -2.079], [-1.96, 3.921, -2.079], [-3.921, 7.841, -0.693], [0.0, 3.921, -0.693], [-3.921, 3.921, -0.693], [-7.841, 7.841, -0.693], [0.0, 0.0, -0.693], [-7.841, 5.881, 0.693], [0.0, 5.881, 0.693], [-3.921, 5.881, 0.693], [-7.841, 9.802, 0.693], [0.0, 1.96, 0.693], [-1.96, 5.881, 2.079], [1.96, 1.96, 2.079], [-1.96, 1.96, 2.079], [-5.881, 5.881, 2.079], [-5.881, 9.802, 2.079], [-5.881, 3.921, 3.465], [1.96, 3.921, 3.465], [-1.96, 3.921, 3.465], [-5.881, 7.841, 3.465], [-9.802, 7.841, 3.465], [0.0, 3.921, 4.852], [-7.841, 7.841, 4.852], [0.0, 0.0, 4.852], [-3.921, 3.921, 4.852], [-3.921, 7.841, 4.852], [-0.0, 5.88, 6.251], [-7.816, 9.807, 6.225], [-0.005, 1.971, 6.243], [-3.917, 5.868, 6.244], [-7.867, 5.874, 6.224], [1.989, 2.012, 7.584], [-5.912, 5.823, 7.584], [-5.881, 9.798, 7.65], [-1.96, 5.868, 7.652], [-1.961, 1.966, 7.652], [-9.777, 7.919, 8.96], [-5.908, 7.756, 8.962], [-2.021, 7.834, 9.039], [2.018, 3.919, 9.039], [-1.96, 3.916, 9.055], [-7.844, 7.836, 10.378], [-3.972, 3.926, 10.414], [0.05, 3.903, 10.417], [-11.659, 7.926, 10.427], [-4.025, 7.745, 10.43], [-7.172, 9.814, 11.698], [-8.513, 5.858, 11.698], [0.001, 5.876, 11.697], [0.343, 2.027, 11.928], [-4.258, 5.796, 11.934], [-6.572, 6.818, 13.408], [-9.118, 8.862, 13.41], [-2.11, 2.376, 13.473], [-1.8, 5.453, 13.482], [-3.546, 7.873, 13.45], [3.558, 3.88, 13.459], [-5.874, 9.803, 14.612], [0.598, 3.186, 14.776], [-4.509, 4.65, 14.782], [-7.838, 7.839, 15.563], [-1.948, 3.906, 15.567], [-7.118, 5.325, 15.637], [-8.561, 10.357, 15.642], [-1.34, 1.114, 15.672], [-2.574, 6.73, 15.666], [-0.001, 5.876, 16.215], [-5.206, 7.297, 16.262], [-10.468, 8.382, 16.267], [-2.99, 5.063, 17.775], [2.148, 3.633, 17.886], [-8.286, 6.345, 17.817], [-0.894, 2.776, 17.784], [-7.375, 9.333, 17.813], [-6.037, 4.21, 17.863], [-5.224, 7.204, 19.341], [0.023, 5.882, 19.309], [-10.426, 8.509, 19.352], [-4.51, 4.602, 19.991], [0.615, 3.241, 20.011], [-5.874, 9.819, 20.021], [-1.936, 3.921, 20.045], [-8.434, 10.434, 20.091], [-7.182, 5.262, 20.077], [-2.575, 6.556, 20.658], [-1.313, 1.284, 20.719], [-7.825, 7.844, 20.761], [-3.472, 3.452, 22.219], [1.8, 2.191, 22.254], [-4.775, 8.73, 22.253], [-5.656, 5.677, 22.255], [-0.429, 4.331, 22.259], [-6.944, 10.938, 22.298], [-2.724, 6.447, 23.69], [-1.217, 1.374, 23.791], [-7.852, 7.871, 23.835], [0.03, 5.836, 24.41], [-10.385, 8.561, 24.505], [-5.328, 7.291, 24.43], [-4.658, 4.428, 24.404], [0.764, 3.319, 24.483], [-5.832, 9.832, 24.519]]}}], "notes_on_the_results": {"notes": ["the search could add or remove atoms at the chemical potentials given, as if from a reservoir, and the interface energy includes what that gained; had the two crystals been their only source, with pure elements left over, the same cells would give 0.59 J/m², or less if those elements reacted in turn"]}, "run_times": ["structure search with the learned potential PET-MAD (149 atoms): 1,058 s on 16 vCPUs (AMD EPYC).", "r²SCAN relaxation in our DFT code (149 atoms): 287 s on 16 vCPUs (AMD EPYC).", "r²SCAN single point in our DFT code (149 atoms): 936 s on 16 vCPUs (AMD EPYC)."]}